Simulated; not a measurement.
{"formula": "AgInP2Se6", "space_group": "P-31c", "property": "electronic permittivity and Born charges", "method": {"name": "HSE06 perturbation theory, with the ions held, on the structure from r²SCAN+rVV10", "program": "dft", "known_error": "In our tests of HSE06 on 19 crystals without moments, the electronic permittivity was typically 2% from the measured one, and at worst 35% too low."}, "notes": ["Those differ slightly, which adds to the error of any difference between the runs, and can by itself fail a check.", "The indices and the reflectance, at normal incidence, hold well below the gap and above the vibrations, and the polarisability is by Clausius and Mossotti's relation. A single permittivity is a mean over directions, and the single index and the reflectance follow from the mean electronic permittivity. The principal indices are listed lowest first, and the birefringence is their spread.", "Tensors have x along a and y in the plane of a and b, and a Born tensor is that of the atom at its site's listed position, with a row for each direction of the field.", "The structure's stability wasn't tested in HSE06.", "The remaining notes are on the crystal's structure and ground state.", "r²SCAN+rVV10 puts Cu's and Ag's filled d levels too high, so such a compound's gap is typically 0.6 to 1.1 eV too narrow, and can close."], "caution": "Some of these results are doubtful; see the notes after them.", "values": {"electronic_permittivity": 7.3, "refractive_index": 2.7, "principal_refractive_indices": [2.356, 2.86, 2.86], "birefringence": 0.504, "reflectance_below_the_gap": 0.211, "electronic_polarisability_Å3_per_formula_unit": 39.6, "electronic_permittivity_tensor": [[8.18, 0, 0], [0, 8.18, 0], [0, 0, 5.55]], "born_charges_e": [{"site": "Ag", "mean": 1.41, "tensor": [[1.68, 0, 0], [0, 1.68, 0], [0, 0, 0.88]]}, {"site": "In", "mean": 3.64, "tensor": [[4.31, 0, 0], [0, 4.31, 0], [0, 0, 2.29]]}, {"site": "P", "mean": 1.78, "tensor": [[2.49, -0.46, 0], [0.46, 2.49, 0], [0, 0, 0.36]]}, {"site": "Se", "mean": -1.43, "tensor": [[-1.45, -0.23, -0.04], [-0.22, -2.2, 0.23], [0.01, 0.11, -0.65]]}]}, "structure": {"cell": {"a": 6.492, "c": 13.416}, "sites": [["Ag", "2c", "1/3", "2/3", 0.25], ["In", "2a", 0, 0, 0.25], ["P", "4f", "1/3", "2/3", 0.6656], ["Se", "12i", 0.0159, 0.3373, 0.6183]], "relaxed_in": "r²SCAN+rVV10", "starting_structure": "a measured one from the Crystallography Open Database"}, "ground_state": {"method": "r²SCAN+rVV10", "program": "dft", "energy_above_hull_meV_per_atom": 0, "magnetic_order": "none"}, "notes_on_the_results": {"notes": ["The field's k-mesh was a little too coarse. So HSE06's response is corrected by two thirds of the change that r²SCAN shows from that mesh to a converged one, since HSE06's electronic permittivity changed by about that share in our tests. Uncorrected, the mean electronic permittivity is 7.17.", "Where the gap without exact exchange is narrow or closed, as it is here, HSE06's electronic permittivity can be far off."]}, "run_times": {"this_property": ["HSE06 single point (20 atoms, 32 k-points): 52 s on 16 vCPUs (AMD EPYC).", "HSE06 DFPT permittivity and Born charges with their ground state (20 atoms, 32 k-points): 17 min on 32 vCPUs (AMD EPYC).", "r²SCAN DFPT permittivity and Born charges with their ground state (20 atoms, 32 k-points): 2.9 min on 16 vCPUs (AMD EPYC).", "r²SCAN DFPT permittivity and Born charges with their ground state (20 atoms, 75 k-points, further k-points of its own for the field's response): 7.2 min on 4 vCPUs (Intel Xeon 6975P-C).", "Together these used 11 vCPU-hours."]}}